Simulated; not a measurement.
{"step": "N2H4* → 2 NH2*", "covered_by": "tmm*, 3 in the cell, or 2.9 a nm²", "abbreviations": {"tmm": "trimethylenemethane, C4H6"}, "face": "Ru(0001)", "about": "Part of a network of reactions for the thermal atomic layer deposition of Ru on itself. The slab was cut from the crystal at rev-vdW-DF2's lattice (a = 2.711, c = 4.276 Å), and is 6.4 Å thick, with its lowest 50% of atoms held. In rev-vdW-DF2's tests of this slab with Cl, CO and an adatom, a finer k-mesh than the energies' moved an energy of adsorption by up to 0.01 eV (0.5%), a wider cell (where the site was the same) by 0.01 eV (0.6%), and more held layers by 0.07 eV (3.3%), where the percentages are of those energies' mean size.", "method": "Plane-wave PAW DFT in our DFT code. rev-vdW-DF2 made the structures and vibrations, from starts that learned potentials proposed, and r²SCAN+rVV10, optB88-vdW and RPBE are single points on those structures. optB88-vdW is close kin to rev-vdW-DF2, so their agreement shows little. RPBE has no dispersion, so it binds large fragments too weakly, to the slab and to each other. A star marks what is adsorbed. Energies are electronic, with no zero-point energy unless they say so. PET-MAD ran with D3 dispersion. The slab is Ru64, with its lowest 32 atoms held, in a cell of 1.02 nm² by 22.5 Å, with a dipole correction. Its k-mesh is 2×2 shifted for structures and 3×3 shifted for energies, which are extrapolated from a Gaussian smearing of 0.2 eV. Each energy had a search for lower electronic states. rev-vdW-DF2's also tested for a magnet, and the other methods have spin only where it found one. In a bond or a structure the slab's atoms are marked (s) and the layer's (l), and z is from the slab's highest atom under the layer alone. Atoms count as bonded within 1.22 times the sum of their covalent radii plus 0.1 Å, and hollows of different stacking aren't told apart. Wavenumbers are with the slab held still, so by the reduced mass the stretch of a bond to one of its atoms is too low, by up to about half where that atom is much the lighter. The layer is held still too, so the stretch of a heavy atom's bond to one of its light atoms can be several times too low. The layer's copies are spectators, and whatever the equation names is added to them. Every structure has that same count, which stay whole on the slab but are arranged anew, and its energy is taken against the layer alone, as its own search arranged it, which needn't be the lowest way. What is added can squeeze the spectators into the rest of a small cell, which can cost more than on a wide face at this coverage. Only a metal atom that is added, bare or in a complex, may bond to spectators, and not if one of its ligands is their like. Any other bond to one counts as another species, and so as another step. Whether such a layer would form, or last at a process's temperature, isn't tested here. Each reactant and product is at its lowest found, in a cell of its own with the whole layer.", "the_layer_alone_in_rev-vdW-DF2": {"copies_by_their_bonds": {"C to 1 Ru (×3)": 2, "C to 1 Ru (×4)": 1}}, "search": "The learned potential PET-MAD began 18 scans and 40 guesses with the bonds half made, tried tops in 64 further arrangements of the spectators, and refined the lowest. DFT tried 2 of its lowest paths, and a lower one may exist. Moves between sites, of the spectators too, are taken to be faster than the step.", "known_errors": ["Against 15 barriers of small molecules on Ru, Rh, Ir and NiAl, derived from measurements (three are those of functionals that match molecular beams, one of them RPBE), the mean absolute error was 0.41 eV (46% of the mean size) in rev-vdW-DF2, 0.50 (55%) in r²SCAN+rVV10, 0.35 (39%) in optB88-vdW and 0.16 (18%) in RPBE. On average rev-vdW-DF2 put the 7 from the gas 0.56 eV (77%) too low, the 5 splittings on the surface 0.29 eV (31%) too low and the 3 recombinations 0.28 eV (22%) too high. In rev-vdW-DF2, 29 differences between them of over 0.2 eV (0.87 on average) were 58% off, and 86% had the right sign. So rev-vdW-DF2 missed our pass mark (0.2 eV and 25%, with differences under 50% off and 85% right in sign). RPBE met it. Trends between faces are barely tested. No measured case had a halogen, a precursor or a large ligand, or was on Mo or a silicide.", "That check is of clean faces. Among spectators only two values were checked, water's binding among O on Ru and CO's barrier to burning among O on Rh (with 0.44 of a layer, against the measured 0.5), and the mean absolute error was 0.18 eV (20% of the mean size) in rev-vdW-DF2, 0.33 (37%) in r²SCAN+rVV10, 0.18 (21%) in optB88-vdW and 0.27 (30%) in RPBE. These are too few for a pass.", "A lower arrangement may exist. A fragment that is no step's reactant has seldom had such a start.", "Of 161 random states and tops on covered faces, a search twice as long from another seed found one lower by over 0.1 eV for 29 (18%), by 1.12 eV at most, and only a higher one for 25. It found one for 1 of the 2 that had none.", "In 14 random cases with no spin in the narrower cells, VASP's r²SCAN+rVV10 gave the saddles' heights over their two ends within 0.008 eV of this program's on average (1.0% of their mean size), and 0.04 eV at worst."], "outcome": "The top is a saddle that was converged on DFT's forces, with a negative curvature along its mode. DFT relaxations from its two sides gave the structures before and after it. Those could stop at 0.05 eV/Å, so either may be a shelf and no true minimum.", "top_above_the_reactants_eV": {"covered": {"rev-vdW-DF2": 0.36, "r²SCAN+rVV10": 0.45, "optB88-vdW": 0.33, "RPBE": 0.42, "range": "0.12 eV, 31% of their mean size (0.12 eV without RPBE)"}, "clean": {"rev-vdW-DF2": 0.31, "r²SCAN+rVV10": 0.4, "optB88-vdW": 0.26, "RPBE": 0.29}}, "top_above_the_free_molecule_eV": {"covered": {"rev-vdW-DF2": -0.3, "r²SCAN+rVV10": -0.45, "optB88-vdW": -0.26, "RPBE": 1.2, "range": "1.65 eV, 299% of their mean size (0.19 eV without RPBE)", "signs": "differ, but only by RPBE's"}, "clean": {"rev-vdW-DF2": -1.43, "r²SCAN+rVV10": -1.51, "optB88-vdW": -1.41, "RPBE": -0.49}}, "top_above_the_products_eV": {"covered": {"rev-vdW-DF2": 2.09, "r²SCAN+rVV10": 2.27, "optB88-vdW": 2.1, "RPBE": 1.99, "range": "0.28 eV, 13% of their mean size (0.18 eV without RPBE)"}, "clean": {"rev-vdW-DF2": 1.96, "r²SCAN+rVV10": 2.16, "optB88-vdW": 1.94, "RPBE": 1.89}}, "reaction_energy_eV": {"covered": {"rev-vdW-DF2": -1.73, "r²SCAN+rVV10": -1.81, "optB88-vdW": -1.77, "RPBE": -1.57, "range": "0.24 eV, 14% of their mean size (0.08 eV without RPBE)", "signs": "agree"}, "clean": {"rev-vdW-DF2": -1.65, "r²SCAN+rVV10": -1.76, "optB88-vdW": -1.67, "RPBE": -1.59}}, "rise_of_the_top_from_the_clean_face_eV": {"rev-vdW-DF2": 1.13, "r²SCAN+rVV10": 1.06, "optB88-vdW": 1.16, "RPBE": 1.69, "range": "0.63 eV, 50% of their mean size (0.10 eV without RPBE)", "signs": "agree"}, "rates": {"about": "By transition-state theory, at kT/h over the highest in free energy of the top and the two sides, with no tunnelling, diffusion or count of equivalent paths. Where two fragments meet, a constant is per site, and is to be multiplied by both coverages. The adsorbate's atoms vibrate harmonically on a rigid slab, with imaginary modes and those under 50 cm⁻¹ raised to that, which understates the entropy of what is loosely bound. They leave out the layer's own vibrations and the entropy of its arrangements.", "°C": [200, 300, 400], "forward": {"rev-vdW-DF2_zero_point_change_to_the_top_eV": -0.11, "rev-vdW-DF2_prefactor_over_the_top_at_300_°C_per_s": "8.3e+12", "log10_rate_constant_per_s": {"rev-vdW-DF2": [10.1, 10.7, 11.1], "r²SCAN+rVV10": [9.1, 9.9, 10.4], "optB88-vdW": [10.5, 11.0, 11.3], "RPBE": [9.5, 10.2, 10.7], "range": [1.4, 1.1, 0.9], "range_without_RPBE": [1.4, 1.1, 0.9]}}, "backward": {"rev-vdW-DF2_zero_point_change_to_the_top_eV": 0.03, "rev-vdW-DF2_prefactor_over_the_top_at_300_°C_per_s": "2.9e+12", "log10_rate_constant_per_s": {"rev-vdW-DF2": [-10.2, -6.2, -3.5], "r²SCAN+rVV10": [-12.0, -7.8, -4.8], "optB88-vdW": [-10.2, -6.3, -3.5], "RPBE": [-9.1, -5.3, -2.7], "range": [2.9, 2.5, 2.1], "range_without_RPBE": [1.8, 1.6, 1.3]}}, "from_the_gas": {"about": "Of an ideal gas that is trapped at every collision, and then either leaves or takes this step, on 15 sites a nm². It assumes a free way to where the path begins, which may be a ready hole in the layer, so the real chance may be orders of magnitude lower.", "collisions_per_site_and_s_at_10_Pa": [14000.0, 13000.0, 12000.0], "log10_chance_per_collision_if_the_way_in_is_free": {"rev-vdW-DF2": [-1.7, -2.2, -2.5], "r²SCAN+rVV10": [-0.4, -0.9, -1.4], "optB88-vdW": [-2.2, -2.6, -2.8], "RPBE": [-17.7, -15.4, -13.7], "range": [17.3, 14.5, 12.3], "range_without_RPBE": [1.8, 1.7, 1.4]}}}, "in_rev-vdW-DF2": {"apart": {"N2H4*": "N to 1 Ru (×2)", "NH2*": "N to 2 Ru"}, "along_the_path": {"before": {"eV_against_the_top_on_the_structures_mesh": -0.38, "parting_N1–N4_Å": 1.47, "bonded": "N to 1 Ru (×2)"}, "top": {"eV_against_the_top_on_the_structures_mesh": 0.0, "parting_N1–N4_Å": 1.86, "bonded": "N to 1 Ru (×2)"}, "after": {"eV_against_the_top_on_the_structures_mesh": -0.57, "parting_N1–N4_Å": 2.61, "bonded": "N to 1 Ru (×2)"}}, "at_the_top": {"bonds_to_the_slab_Å": {"N1–Ru(s)": [2.04], "N4–Ru(s)": [2.04]}, "own_bonds_Å": {"N1–H2": 1.03, "N1–H3": 1.02, "N4–H5": 1.02, "N4–H6": 1.03}, "bader_charge_e": -0.12, "bader_charges_e": {"N1": -0.78, "H2": 0.36, "H3": 0.37, "N4": -0.78, "H5": 0.36, "H6": 0.36}, "work_function_eV": {"the_layer_alone": 4.04, "with_it": 3.59}, "wavenumbers_cm-1": "400i 247 270 302 424 433 558 566 818 859 873 904 1421 1452 3312 3315 3420 3422", "to_the_nearest_spectators_Å": ["H2–H(l) 1.71", "H5–H(l) 1.79", "N4–H(l) 2.29"], "structure_Å": "N1 0.00 0.00 2.00; H2 0.76 0.21 2.67; H3 -0.68 -0.61 2.46; N4 -0.92 1.62 1.99; H5 -1.80 1.37 2.45; H6 -0.36 2.21 2.61; Ru(s) 0.39 -0.27 0.02; Ru(s) -0.94 2.03 0.00; H(l) 2.33 -0.45 2.57; H(l) -2.58 -0.22 2.71; H(l) -2.03 3.54 2.55"}}, "notes": ["In RPBE the reactant lies above the free molecule at this structure, so barriers and rates from that state mean little there."], "doubts": ["The barrier to getting through the layer from the gas has no estimate here, and may be what limits this step."], "run_times": ["a search for a fragment's layers with the learned potential PET-MAD (124 atoms): 1,843 s on 16 vCPUs (AMD EPYC).", "anneals by molecular dynamics, and relaxations with a learned potential, and not DFT (94 atoms): 102 s on one shared H100.", "relaxations with a learned potential, and not DFT (94 atoms): 1 s on one shared H100.", "rev-vdW-DF2 relaxation of a slab in our DFT code, 4 runs (94 atoms): 94 to 155 s each on 16 vCPUs (AMD EPYC).", "rev-vdW-DF2 single point on a slab in our DFT code, with a search for lower electronic states, 4 runs (94 to 100 atoms): 39 to 560 s each on 16 vCPUs (AMD EPYC, Intel Xeon).", "a search for a fragment's poses with the learned potential PET-MAD (70 atoms): 143 s on 16 vCPUs (AMD EPYC).", "a search for a step's saddles with the learned potential PET-MAD, 2 runs (70 to 100 atoms): 854 to 1,064 s each on 16 vCPUs (AMD EPYC).", "a search for a fragment's poses among spectators with the learned potential PET-MAD (100 atoms): 297 s on 16 vCPUs (AMD EPYC).", "rev-vdW-DF2 search for a saddle and its ends in our DFT code, with the learned potential PET-MAD choosing the steps (100 atoms): 480 s on 16 vCPUs (AMD EPYC).", "r²SCAN+rVV10 single point on a slab in our DFT code, with a search for lower electronic states, 2 runs (94 to 100 atoms): 251 to 462 s each on 16 vCPUs (Intel Xeon).", "optB88-vdW single point on a slab in our DFT code, with a search for lower electronic states, 2 runs (94 to 100 atoms): 51 to 66 s each on 16 vCPUs (AMD EPYC, Intel Xeon).", "RPBE single point on a slab in our DFT code, with a search for lower electronic states, 2 runs (94 to 100 atoms): 52 to 58 s each on 16 vCPUs (AMD EPYC, Intel Xeon).", "rev-vdW-DF2 force constants of an adsorbate by finite differences in our DFT code (100 atoms): 610 s on 16 vCPUs (AMD EPYC)."]}